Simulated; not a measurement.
{"formula": "NiPt3Ga", "space_group": "Cmcm", "property": "Bader charges", "method": {"name": "r²SCAN, with Bader's analysis of the density", "program": "our DFT code", "known_error": "In our tests on over 100 crystals, our DFT code's and VASP's mean charges of an element differed by 0.01 e in the median, and by about 0.3 e at most, in perchlorates, where our DFT code's match a calculation with all the electrons."}, "notes": ["Sites are numbered by element in the order of the structure's list, and are given only where an element's atoms differ by 0.05 e or more.", "A Bader charge is not an oxidation state: in a salt it's usually smaller, and in an alloy it also counts how the atoms share the space.", "Our own script averages the atoms' charges, and gives any maximum of the density on a bond between two like atoms of a non-metal or metalloid to those atoms.", "Electrons between the atoms, as in an electride, count as an atom's unless the density has a maximum there.", "The values leave out spin–orbit coupling.", "The remaining notes are on the crystal's structure and ground state.", "r²SCAN can give a metal moments that are too large, or that the real one lacks, and can choose the wrong order."], "values": {"mean_charges_e": {"Ni": 0.39, "Pt": -0.44, "Ga": 0.93}, "charges_of_unlike_sites_e": {"Pt1": -0.37, "Pt2": -0.61, "Pt3": -0.34}, "mean_basin_volumes_Å3": {"Ni": 10.0, "Pt": 16.8, "Ga": 10.0}}, "structure": {"cell": {"a": 3.939, "b": 18.175, "c": 3.934}, "sites": [["Ni", "4c", 0, 0.1521, 0.25], ["Pt", "4c", 0, 0.558, 0.25], ["Pt", "4c", 0, 0.7495, 0.25], ["Pt", "4c", 0, 0.9438, 0.25], ["Ga", "4c", 0, 0.3491, 0.25]], "relaxed_in": "r²SCAN", "starting_structure": "a calculated one from the Alexandria database"}, "ground_state": {"method": "r²SCAN", "program": "our DFT code", "energy_above_hull_meV_per_atom": 5, "magnetic_order": "ferromagnetic"}, "run_times": {"this_property": ["Our DFT code, r²SCAN single point with Bader charges (10 atoms, 1,536 k-points, spin-polarised): 86 s on 16 vCPUs (AMD EPYC)."]}}